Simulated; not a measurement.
{"material": "amorphous Nb₀.₈Hf₀.₂O₂.₄ on GaN", "family": "amorphous insulators on GaN and silicon carbide", "design": {"channel": "GaN", "host": "Nb", "guest": "Hf", "share": 0.2, "nitrogen": 0}, "what": "one periodic stack of amorphous Nb₀.₈Hf₀.₂O₂.₄ and GaN(0001), with two interfaces", "formula": "Ga120Hf6Nb24H18N120O81", "method": "Quenched from the melt with the learned potential PET-MAD, and partly relaxed in r²SCAN with the channel's inner planes held. The barriers use this stack's line-up, HSE06 edges for the channel, and dielectric-dependent PBE0 edges for the vibrating glass. The channel is two mirrored halves, whose backs are capped with hydrogen and face each other across a gap.", "check_against_measurements": {"summary": "Barriers for holes were compared with 18 photoemission values from three groups, mostly of simple oxides on GaN. A change of insulator within one group's values was 0.63 eV off, against 1.03 eV for predicting no change, but among the metal oxides alone it was hardly better than predicting no change. Barriers for electrons failed the same check (1.6 eV off, no better than no change), and oxynitrides, the interface's own dipole and the other properties are unchecked.", "properties": {"barrier for holes": {"bar": "missed, with an error in a change of 0.63 eV, where 0.5 was allowed and predicting no change gives 1.03", "least_change_taken_as_resolved": "0.65 eV"}}, "failed": {"barrier for electrons": "an error in a change of 1.63 eV, against a bar of 0.50 and 1.60 for predicting no change"}}, "known_limit": "Against 12 measured cases on GaN and SiC, ten of this method's conduction edges were within about 0.8 eV, as often high as low. MgO's was about 3 eV too low, and that of an oxide of Al and Ti 1.5 eV too high. So a change in the barrier for electrons between insulators was no better than predicting none.", "caveats": ["By our own rule, a cell is partly crystallised if its cations' strongest Bragg peak is over half a perfect crystal's. Glassy ones have 0.15 to 0.4 of it, and some lie between.", "The hybrid's gaps of these glasses can miss those of real films by about 2 eV either way. Silica's is 9.9 eV against a measured 8.9 (Afanas'ev and Stesmans, 2000), and MgO's barriers on GaN are 2.3 eV for holes and 0.1 for electrons, against a measured 1.2 and 2.8 (Supardan and colleagues, 2019)."], "quench_ps": 13.8, "partly_crystallised": false, "strongest_bragg_peak_of_the_cations": 0.324, "barriers_ev": {"electrons": 0.47, "holes": 1.516}, "r2scan_gap_at_one_k_point_ev": 2.394, "largest_force_left_ev_angstrom": 0.173, "structure_from_learned_potential": {"lattice_angstrom": [[9.567, 5.524, 0.0], [-9.567, 5.524, 0.0], [0.0, 0.0, 48.665]], "sites_fractional": [["Ga", 0.003, 0.5085, 0.5759], ["Ga", 0.1635, 0.8381, 0.5735], ["Ga", 0.0019, 0.0086, 0.5772], ["Ga", 0.1641, 0.3366, 0.5765], ["Ga", 0.333, 0.67, 0.5759], ["Ga", 0.3383, 0.1688, 0.5747], ["Ga", 0.4984, 0.504, 0.5761], ["Ga", 0.6726, 0.8431, 0.5787], ["Ga", 0.4974, 0.0021, 0.5788], ["Ga", 0.6637, 0.3392, 0.5765], ["Ga", 0.8337, 0.6729, 0.5761], ["Ga", 0.8323, 0.1801, 0.5791], ["N", 0.1669, 0.6712, 0.5621], ["N", 0.3346, 0.0018, 0.5622], ["N", 0.1705, 0.1719, 0.564], ["N", 0.3309, 0.5021, 0.5638], ["N", 0.5037, 0.8377, 0.5645], ["N", 0.5011, 0.3403, 0.5622], ["N", 0.6648, 0.6718, 0.5641], ["N", 0.837, 0.014, 0.5647], ["N", 0.6615, 0.1696, 0.5647], ["N", 0.8329, 0.5051, 0.5635], ["N", 0.9979, 0.8413, 0.5627], ["N", 0.0002, 0.3397, 0.5635], ["Ga", 0.1667, 0.6668, 0.5226], ["Ga", 0.3347, 0.0004, 0.5228], ["Ga", 0.167, 0.1671, 0.5234], ["Ga", 0.3328, 0.5001, 0.5234], ["Ga", 0.5013, 0.8345, 0.524], ["Ga", 0.5008, 0.3346, 0.5227], ["Ga", 0.6663, 0.6677, 0.5237], ["Ga", 0.8337, 0.0022, 0.5242], ["Ga", 0.6656, 0.1663, 0.5241], ["Ga", 0.8333, 0.5006, 0.5233], ["Ga", 0.9994, 0.8346, 0.5228], ["Ga", 0.9992, 0.3335, 0.5235], ["N", 0.0, 0.5, 0.51], ["N", 0.1667, 0.8333, 0.51], ["N", 0.0, 0.0, 0.51], ["N", 0.1667, 0.3333, 0.51], ["N", 0.3333, 0.6667, 0.51], ["N", 0.3333, 0.1667, 0.51], ["N", 0.5, 0.5, 0.51], ["N", 0.6667, 0.8333, 0.51], ["N", 0.5, 0.0, 0.51], ["N", 0.6667, 0.3333, 0.51], ["N", 0.8333, 0.6667, 0.51], ["N", 0.8333, 0.1667, 0.51], ["Ga", 0.0, 0.5, 0.4698], ["Ga", 0.1667, 0.8333, 0.4698], ["Ga", 0.0, 0.0, 0.4698], ["Ga", 0.1667, 0.3333, 0.4698], ["Ga", 0.3333, 0.6667, 0.4698], ["Ga", 0.3333, 0.1667, 0.4698], ["Ga", 0.5, 0.5, 0.4698], ["Ga", 0.6667, 0.8333, 0.4698], ["Ga", 0.5, 0.0, 0.4698], ["Ga", 0.6667, 0.3333, 0.4698], ["Ga", 0.8333, 0.6667, 0.4698], ["Ga", 0.8333, 0.1667, 0.4698], ["N", 0.1667, 0.6667, 0.4567], ["N", 0.3333, 1.0, 0.4567], ["N", 0.1667, 0.1667, 0.4567], ["N", 0.3333, 0.5, 0.4567], ["N", 0.5, 0.8333, 0.4567], ["N", 0.5, 0.3333, 0.4567], ["N", 0.6667, 0.6667, 0.4567], ["N", 0.8333, 1.0, 0.4567], ["N", 0.6667, 0.1667, 0.4567], ["N", 0.8333, 0.5, 0.4567], ["N", 0.0, 0.8333, 0.4567], ["N", 1.0, 0.3333, 0.4567], ["Ga", 0.1667, 0.6667, 0.4164], ["Ga", 0.3333, 1.0, 0.4164], ["Ga", 0.1667, 0.1667, 0.4164], ["Ga", 0.3333, 0.5, 0.4164], ["Ga", 0.5, 0.8333, 0.4164], ["Ga", 0.5, 0.3333, 0.4164], ["Ga", 0.6667, 0.6667, 0.4164], ["Ga", 0.8333, 1.0, 0.4164], ["Ga", 0.6667, 0.1667, 0.4164], ["Ga", 0.8333, 0.5, 0.4164], ["Ga", 0.0, 0.8333, 0.4164], ["Ga", 1.0, 0.3333, 0.4164], ["N", 0.0, 0.5, 0.4033], ["N", 0.1667, 0.8333, 0.4033], ["N", 0.0, 0.0, 0.4033], ["N", 0.1667, 0.3333, 0.4033], ["N", 0.3333, 0.6667, 0.4033], ["N", 0.3333, 0.1667, 0.4033], ["N", 0.5, 0.5, 0.4033], ["N", 0.6667, 0.8333, 0.4033], ["N", 0.5, 0.0, 0.4033], ["N", 0.6667, 0.3333, 0.4033], ["N", 0.8333, 0.6667, 0.4033], ["N", 0.8333, 0.1667, 0.4033], ["Ga", 0.0, 0.5, 0.3631], ["Ga", 0.1667, 0.8333, 0.3631], ["Ga", 0.0, 0.0, 0.3631], ["Ga", 0.1667, 0.3333, 0.3631], ["Ga", 0.3333, 0.6667, 0.3631], ["Ga", 0.3333, 0.1667, 0.3631], ["Ga", 0.5, 0.5, 0.3631], ["Ga", 0.6667, 0.8333, 0.3631], ["Ga", 0.5, 0.0, 0.3631], ["Ga", 0.6667, 0.3333, 0.3631], ["Ga", 0.8333, 0.6667, 0.3631], ["Ga", 0.8333, 0.1667, 0.3631], ["N", 0.1667, 0.6667, 0.3499], ["N", 0.3333, 1.0, 0.3499], ["N", 0.1667, 0.1667, 0.3499], ["N", 0.3333, 0.5, 0.3499], ["N", 0.5, 0.8333, 0.3499], ["N", 0.5, 0.3333, 0.3499], ["N", 0.6667, 0.6667, 0.3499], ["N", 0.8333, 1.0, 0.3499], ["N", 0.6667, 0.1667, 0.3499], ["N", 0.8333, 0.5, 0.3499], ["N", 0.0, 0.8333, 0.3499], ["N", 1.0, 0.3333, 0.3499], ["H", 0.3333, 1.0, 0.329], ["H", 0.1667, 0.1667, 0.329], ["H", 0.3333, 0.5, 0.329], ["H", 0.5, 0.8333, 0.329], ["H", 0.6667, 0.6667, 0.329], ["H", 0.6667, 0.1667, 0.329], ["H", 0.8333, 0.5, 0.329], ["H", 0.0, 0.8333, 0.329], ["H", 1.0, 0.3333, 0.329], ["Ga", 0.9985, 0.5014, 0.0018], ["Ga", 0.1659, 0.8365, 0.0006], ["Ga", 0.0001, 0.0052, 0.9995], ["Ga", 0.1688, 0.3371, 0.001], ["Ga", 0.3332, 0.6696, 0.9998], ["Ga", 0.3338, 0.1688, 0.0004], ["Ga", 0.4994, 0.5002, 0.998], ["Ga", 0.6666, 0.8362, 0.0012], ["Ga", 0.4997, 0.0024, 0.9993], ["Ga", 0.6671, 0.3359, 0.9993], ["Ga", 0.8348, 0.6693, 0.0022], ["Ga", 0.8362, 0.171, 0.9998], ["N", 0.1657, 0.6693, 0.0131], ["N", 0.3338, 0.0021, 0.0138], ["N", 0.1678, 0.1698, 0.013], ["N", 0.3369, 0.504, 0.0127], ["N", 0.4996, 0.8364, 0.013], ["N", 0.5007, 0.3363, 0.0124], ["N", 0.6644, 0.6662, 0.0126], ["N", 0.8332, 0.0037, 0.0137], ["N", 0.6674, 0.1691, 0.0121], ["N", 0.832, 0.5004, 0.0145], ["N", 0.0005, 0.8388, 0.0133], ["N", 0.0018, 0.3363, 0.0141], ["Ga", 0.1667, 0.6672, 0.0533], ["Ga", 0.3338, 0.0004, 0.0534], ["Ga", 0.1668, 0.1668, 0.0532], ["Ga", 0.3344, 0.5007, 0.053], ["Ga", 0.4998, 0.8341, 0.0531], ["Ga", 0.5005, 0.3342, 0.0528], ["Ga", 0.6657, 0.6661, 0.0531], ["Ga", 0.8338, 0.001, 0.0534], ["Ga", 0.6667, 0.1669, 0.0527], ["Ga", 0.8329, 0.4993, 0.0538], ["Ga", 0.0005, 0.8346, 0.0534], ["Ga", 0.0, 0.3333, 0.0537], ["N", 0.0, 0.5, 0.0665], ["N", 0.1667, 0.8333, 0.0665], ["N", 0.0, 0.0, 0.0665], ["N", 0.1667, 0.3333, 0.0665], ["N", 0.3333, 0.6667, 0.0665], ["N", 0.3333, 0.1667, 0.0665], ["N", 0.5, 0.5, 0.0665], ["N", 0.6667, 0.8333, 0.0665], ["N", 0.5, 0.0, 0.0665], ["N", 0.6667, 0.3333, 0.0665], ["N", 0.8333, 0.6667, 0.0665], ["N", 0.8333, 0.1667, 0.0665], ["Ga", 0.0, 0.5, 0.1067], ["Ga", 0.1667, 0.8333, 0.1067], ["Ga", 0.0, 0.0, 0.1067], ["Ga", 0.1667, 0.3333, 0.1067], ["Ga", 0.3333, 0.6667, 0.1067], ["Ga", 0.3333, 0.1667, 0.1067], ["Ga", 0.5, 0.5, 0.1067], ["Ga", 0.6667, 0.8333, 0.1067], ["Ga", 0.5, 0.0, 0.1067], ["Ga", 0.6667, 0.3333, 0.1067], ["Ga", 0.8333, 0.6667, 0.1067], ["Ga", 0.8333, 0.1667, 0.1067], ["N", 0.1667, 0.6667, 0.1199], ["N", 0.3333, 1.0, 0.1199], ["N", 0.1667, 0.1667, 0.1199], ["N", 0.3333, 0.5, 0.1199], ["N", 0.5, 0.8333, 0.1199], ["N", 0.5, 0.3333, 0.1199], ["N", 0.6667, 0.6667, 0.1199], ["N", 0.8333, 1.0, 0.1199], ["N", 0.6667, 0.1667, 0.1199], ["N", 0.8333, 0.5, 0.1199], ["N", 0.0, 0.8333, 0.1199], ["N", 1.0, 0.3333, 0.1199], ["Ga", 0.1667, 0.6667, 0.1601], ["Ga", 0.3333, 1.0, 0.1601], ["Ga", 0.1667, 0.1667, 0.1601], ["Ga", 0.3333, 0.5, 0.1601], ["Ga", 0.5, 0.8333, 0.1601], ["Ga", 0.5, 0.3333, 0.1601], ["Ga", 0.6667, 0.6667, 0.1601], ["Ga", 0.8333, 1.0, 0.1601], ["Ga", 0.6667, 0.1667, 0.1601], ["Ga", 0.8333, 0.5, 0.1601], ["Ga", 0.0, 0.8333, 0.1601], ["Ga", 1.0, 0.3333, 0.1601], ["N", 0.0, 0.5, 0.1733], ["N", 0.1667, 0.8333, 0.1733], ["N", 0.0, 0.0, 0.1733], ["N", 0.1667, 0.3333, 0.1733], ["N", 0.3333, 0.6667, 0.1733], ["N", 0.3333, 0.1667, 0.1733], ["N", 0.5, 0.5, 0.1733], ["N", 0.6667, 0.8333, 0.1733], ["N", 0.5, 0.0, 0.1733], ["N", 0.6667, 0.3333, 0.1733], ["N", 0.8333, 0.6667, 0.1733], ["N", 0.8333, 0.1667, 0.1733], ["Ga", 0.0, 0.5, 0.2135], ["Ga", 0.1667, 0.8333, 0.2135], ["Ga", 0.0, 0.0, 0.2135], ["Ga", 0.1667, 0.3333, 0.2135], ["Ga", 0.3333, 0.6667, 0.2135], ["Ga", 0.3333, 0.1667, 0.2135], ["Ga", 0.5, 0.5, 0.2135], ["Ga", 0.6667, 0.8333, 0.2135], ["Ga", 0.5, 0.0, 0.2135], ["Ga", 0.6667, 0.3333, 0.2135], ["Ga", 0.8333, 0.6667, 0.2135], ["Ga", 0.8333, 0.1667, 0.2135], ["N", 0.1667, 0.6667, 0.2266], ["N", 0.3333, 1.0, 0.2266], ["N", 0.1667, 0.1667, 0.2266], ["N", 0.3333, 0.5, 0.2266], ["N", 0.5, 0.8333, 0.2266], ["N", 0.5, 0.3333, 0.2266], ["N", 0.6667, 0.6667, 0.2266], ["N", 0.8333, 1.0, 0.2266], ["N", 0.6667, 0.1667, 0.2266], ["N", 0.8333, 0.5, 0.2266], ["N", 0.0, 0.8333, 0.2266], ["N", 1.0, 0.3333, 0.2266], ["H", 0.3333, 1.0, 0.2476], ["H", 0.1667, 0.1667, 0.2476], ["H", 0.3333, 0.5, 0.2476], ["H", 0.5, 0.8333, 0.2476], ["H", 0.6667, 0.6667, 0.2476], ["H", 0.6667, 0.1667, 0.2476], ["H", 0.8333, 0.5, 0.2476], ["H", 0.0, 0.8333, 0.2476], ["H", 1.0, 0.3333, 0.2476], ["O", 0.9607, 0.6387, 0.9127], ["Nb", 0.5682, 0.0376, 0.8514], ["O", 0.474, 0.4724, 0.6143], ["O", 0.9993, 0.2248, 0.9126], ["O", 0.1859, 0.532, 0.8019], ["O", 0.8011, 0.0935, 0.8541], ["O", 0.9768, 0.4828, 0.9634], ["O", 0.9542, 0.7091, 0.7908], ["O", 0.7158, 0.7302, 0.6646], ["O", 0.6379, 0.6197, 0.87], ["O", 0.4527, 0.6171, 0.8272], ["Nb", 0.0204, 0.1943, 0.7603], ["O", 0.3678, 0.6919, 0.7289], ["O", 0.3291, 0.8526, 0.9144], ["O", 0.128, 0.3063, 0.6146], ["Nb", 0.8395, 0.009, 0.701], ["O", 0.0142, 0.0243, 0.6163], ["O", 0.1231, 0.1363, 0.8701], ["O", 0.8727, 0.667, 0.7073], ["Nb", 0.8753, 0.2582, 0.8219], ["O", 0.8658, 0.1912, 0.9621], ["O", 0.3087, 0.6662, 0.6134], ["O", 0.56, 0.5531, 0.7129], ["Nb", 0.8353, 0.5118, 0.943], ["O", 0.7254, 0.7335, 0.7618], ["O", 0.216, 0.7418, 0.7711], ["Hf", 0.0307, 0.7214, 0.6808], ["Nb", 0.9884, 0.3506, 0.6956], ["O", 0.3958, 0.3592, 0.8981], ["O", 0.4918, 0.4864, 0.959], ["Nb", 0.8367, 0.3995, 0.6335], ["O", 0.0471, 0.3274, 0.7328], ["Nb", 0.9979, 0.5302, 0.8834], ["Nb", 0.8651, 0.8215, 0.7871], ["O", 0.9059, 0.0339, 0.6631], ["Nb", 0.3276, 0.0054, 0.9442], ["O", 0.4822, 0.0118, 0.9615], ["O", 0.2853, 0.0426, 0.9069], ["O", 0.4753, 0.6437, 0.9135], ["Nb", 0.3146, 0.4749, 0.8002], ["O", 0.332, 0.6791, 0.9628], ["Nb", 0.2352, 0.8917, 0.8819], ["O", 0.8434, 0.8242, 0.9196], ["Nb", 0.9654, 0.0351, 0.8476], ["O", 0.9926, 0.5221, 0.6139], ["O", 0.1748, 0.6896, 0.8752], ["Nb", 0.6147, 0.7361, 0.8458], ["O", 0.666, 0.1574, 0.8216], ["O", 0.741, 0.0173, 0.9141], ["O", 0.7222, 0.8674, 0.6151], ["Hf", 0.5487, 0.6806, 0.7371], ["O", 0.3297, 0.3513, 0.8293], ["O", 0.0746, 0.548, 0.7008], ["O", 0.0168, 0.2118, 0.8273], ["O", 0.1886, 0.2965, 0.778], ["Nb", 0.8478, 0.8373, 0.637], ["Hf", 0.7037, 0.5719, 0.6851], ["O", 0.93, 0.3562, 0.8624], ["O", 0.7302, 0.8013, 0.8146], ["Nb", 0.4626, 0.3266, 0.6341], ["O", 0.6997, 0.5395, 0.9159], ["O", 0.0935, 0.3062, 0.6733], ["O", 0.8582, 0.333, 0.6686], ["O", 0.1716, 0.8092, 0.7164], ["O", 0.4337, 0.5609, 0.7717], ["O", 0.3947, 0.1734, 0.6107], ["Nb", 0.5173, 0.5058, 0.9216], ["O", 0.2327, 0.7795, 0.6644], ["O", 0.0039, 0.5293, 0.7535], ["O", 0.8899, 0.2097, 0.783], ["Nb", 0.8234, 0.9524, 0.9399], ["O", 0.8226, 0.8709, 0.8656], ["O", 0.8864, 0.5776, 0.8638], ["O", 0.0055, 0.8598, 0.6609], ["O", 0.2165, 0.4435, 0.8713], ["Hf", 0.3171, 0.6742, 0.9244], ["O", 0.9859, 0.0712, 0.7249], ["O", 0.1648, 0.3573, 0.9632], ["O", 0.6787, 0.8457, 0.9635], ["Hf", 0.821, 0.192, 0.8922], ["O", 0.819, 0.1616, 0.7059], ["Nb", 0.0203, 0.3406, 0.942], ["O", 0.8625, 0.3705, 0.9139], ["O", 0.9213, 0.4395, 0.8112], ["O", 0.1688, 0.8385, 0.611], ["O", 0.2706, 0.226, 0.6513], ["O", 0.0026, 0.9453, 0.8218], ["Nb", 0.0921, 0.1836, 0.6424], ["O", 0.8645, 0.5617, 0.6593], ["O", 0.1301, 0.5143, 0.918], ["O", 0.5496, 0.8595, 0.8575], ["Nb", 0.1936, 0.6778, 0.7328], ["O", 0.8552, 0.6537, 0.9651], ["O", 0.3714, 0.9782, 0.8528], ["Nb", 0.2731, 0.3262, 0.8662], ["O", 0.9832, 0.019, 0.9625], ["O", 0.666, 0.3721, 0.6152], ["Hf", 0.846, 0.713, 0.8869], ["O", 0.6859, 0.3646, 0.9615], ["O", 0.3356, 0.1566, 0.9626], ["Nb", 0.0461, 0.5999, 0.7873], ["O", 0.4706, 0.9672, 0.6165], ["O", 0.5716, 0.3819, 0.6659], ["O", 0.1801, 0.8622, 0.9627], ["O", 0.8474, 0.7084, 0.6131], ["O", 0.0579, 0.8564, 0.8757], ["O", 0.8259, 0.2433, 0.6145], ["Nb", 0.3011, 0.8157, 0.6292], ["O", 0.6798, 0.8617, 0.7166], ["O", 0.6182, 0.1426, 0.882], ["O", 0.957, 0.9994, 0.7732]]}, "structure_after_r2scan": {"lattice_angstrom": [[9.567, 5.524, 0.0], [-9.567, 5.524, 0.0], [0.0, 0.0, 48.665]], "sites_fractional": [["Ga", 0.0034, 0.5038, 0.5761], ["Ga", 0.1657, 0.8335, 0.5739], ["Ga", 0.0046, 0.0041, 0.5768], ["Ga", 0.1643, 0.3317, 0.5763], ["Ga", 0.3346, 0.6658, 0.5752], ["Ga", 0.3401, 0.1652, 0.5748], ["Ga", 0.4992, 0.4999, 0.576], ["Ga", 0.6749, 0.8384, 0.5793], ["Ga", 0.4985, 0.9978, 0.5788], ["Ga", 0.6653, 0.3353, 0.576], ["Ga", 0.8347, 0.6683, 0.5766], ["Ga", 0.833, 0.1749, 0.5788], ["N", 0.1677, 0.6664, 0.5621], ["N", 0.3357, 0.9978, 0.5623], ["N", 0.1722, 0.1683, 0.5637], ["N", 0.3316, 0.4974, 0.5636], ["N", 0.5063, 0.8342, 0.5645], ["N", 0.5025, 0.3369, 0.5621], ["N", 0.6665, 0.6679, 0.5643], ["N", 0.8384, 0.0094, 0.5649], ["N", 0.6626, 0.1658, 0.5645], ["N", 0.8344, 0.5017, 0.5634], ["N", 0.9996, 0.8364, 0.5629], ["N", 0.0006, 0.3356, 0.5635], ["Ga", 0.1665, 0.6661, 0.5227], ["Ga", 0.3346, 0.9997, 0.5228], ["Ga", 0.1673, 0.1667, 0.5233], ["Ga", 0.3329, 0.4994, 0.5232], ["Ga", 0.5019, 0.8343, 0.5241], ["Ga", 0.5008, 0.3342, 0.5227], ["Ga", 0.6667, 0.6674, 0.5238], ["Ga", 0.8337, 0.0016, 0.5242], ["Ga", 0.6657, 0.1659, 0.524], ["Ga", 0.8335, 0.5004, 0.5233], ["Ga", 0.9997, 0.8339, 0.523], ["Ga", 0.9995, 0.3333, 0.5235], ["N", 0.0, 0.5, 0.51], ["N", 0.1667, 0.8333, 0.51], ["N", 0.0, 0.0, 0.51], ["N", 0.1667, 0.3333, 0.51], ["N", 0.3333, 0.6667, 0.51], ["N", 0.3333, 0.1667, 0.51], ["N", 0.5, 0.5, 0.51], ["N", 0.6667, 0.8333, 0.51], ["N", 0.5, 0.0, 0.51], ["N", 0.6667, 0.3333, 0.51], ["N", 0.8333, 0.6667, 0.51], ["N", 0.8333, 0.1667, 0.51], ["Ga", 0.0, 0.5, 0.4698], ["Ga", 0.1667, 0.8333, 0.4698], ["Ga", 0.0, 0.0, 0.4698], ["Ga", 0.1667, 0.3333, 0.4698], ["Ga", 0.3333, 0.6667, 0.4698], ["Ga", 0.3333, 0.1667, 0.4698], ["Ga", 0.5, 0.5, 0.4698], ["Ga", 0.6667, 0.8333, 0.4698], ["Ga", 0.5, 0.0, 0.4698], ["Ga", 0.6667, 0.3333, 0.4698], ["Ga", 0.8333, 0.6667, 0.4698], ["Ga", 0.8333, 0.1667, 0.4698], ["N", 0.1667, 0.6667, 0.4567], ["N", 0.3333, 1.0, 0.4567], ["N", 0.1667, 0.1667, 0.4567], ["N", 0.3333, 0.5, 0.4567], ["N", 0.5, 0.8333, 0.4567], ["N", 0.5, 0.3333, 0.4567], ["N", 0.6667, 0.6667, 0.4567], ["N", 0.8333, 1.0, 0.4567], ["N", 0.6667, 0.1667, 0.4567], ["N", 0.8333, 0.5, 0.4567], ["N", 0.0, 0.8333, 0.4567], ["N", 1.0, 0.3333, 0.4567], ["Ga", 0.1667, 0.6667, 0.4164], ["Ga", 0.3333, 1.0, 0.4164], ["Ga", 0.1667, 0.1667, 0.4164], ["Ga", 0.3333, 0.5, 0.4164], ["Ga", 0.5, 0.8333, 0.4164], ["Ga", 0.5, 0.3333, 0.4164], ["Ga", 0.6667, 0.6667, 0.4164], ["Ga", 0.8333, 1.0, 0.4164], ["Ga", 0.6667, 0.1667, 0.4164], ["Ga", 0.8333, 0.5, 0.4164], ["Ga", 0.0, 0.8333, 0.4164], ["Ga", 1.0, 0.3333, 0.4164], ["N", 0.0, 0.5, 0.4033], ["N", 0.1667, 0.8333, 0.4033], ["N", 0.0, 0.0, 0.4033], ["N", 0.1667, 0.3333, 0.4033], ["N", 0.3333, 0.6667, 0.4033], ["N", 0.3333, 0.1667, 0.4033], ["N", 0.5, 0.5, 0.4033], ["N", 0.6667, 0.8333, 0.4033], ["N", 0.5, 0.0, 0.4033], ["N", 0.6667, 0.3333, 0.4033], ["N", 0.8333, 0.6667, 0.4033], ["N", 0.8333, 0.1667, 0.4033], ["Ga", 0.0, 0.5, 0.3631], ["Ga", 0.1667, 0.8333, 0.3631], ["Ga", 0.0, 0.0, 0.3631], ["Ga", 0.1667, 0.3333, 0.3631], ["Ga", 0.3333, 0.6667, 0.3631], ["Ga", 0.3333, 0.1667, 0.3631], ["Ga", 0.5, 0.5, 0.3631], ["Ga", 0.6667, 0.8333, 0.3631], ["Ga", 0.5, 0.0, 0.3631], ["Ga", 0.6667, 0.3333, 0.3631], ["Ga", 0.8333, 0.6667, 0.3631], ["Ga", 0.8333, 0.1667, 0.3631], ["N", 0.1667, 0.6667, 0.3499], ["N", 0.3333, 1.0, 0.3499], ["N", 0.1667, 0.1667, 0.3499], ["N", 0.3333, 0.5, 0.3499], ["N", 0.5, 0.8333, 0.3499], ["N", 0.5, 0.3333, 0.3499], ["N", 0.6667, 0.6667, 0.3499], ["N", 0.8333, 1.0, 0.3499], ["N", 0.6667, 0.1667, 0.3499], ["N", 0.8333, 0.5, 0.3499], ["N", 0.0, 0.8333, 0.3499], ["N", 1.0, 0.3333, 0.3499], ["H", 0.3333, 1.0, 0.329], ["H", 0.1667, 0.1667, 0.329], ["H", 0.3333, 0.5, 0.329], ["H", 0.5, 0.8333, 0.329], ["H", 0.6667, 0.6667, 0.329], ["H", 0.6667, 0.1667, 0.329], ["H", 0.8333, 0.5, 0.329], ["H", 0.0, 0.8333, 0.329], ["H", 1.0, 0.3333, 0.329], ["Ga", 0.9975, 0.4968, 0.0015], ["Ga", 0.1641, 0.8327, 0.0005], ["Ga", 0.9983, 0.0016, 0.9995], ["Ga", 0.1675, 0.3337, 0.0009], ["Ga", 0.3316, 0.666, 0.9996], ["Ga", 0.3319, 0.1647, 0.9997], ["Ga", 0.4977, 0.4966, 0.9979], ["Ga", 0.6657, 0.8321, 0.0011], ["Ga", 0.4977, 0.9986, 0.9987], ["Ga", 0.665, 0.3317, 0.9995], ["Ga", 0.8339, 0.6651, 0.0019], ["Ga", 0.8333, 0.1661, 0.0001], ["N", 0.1641, 0.6655, 0.0129], ["N", 0.3325, 0.9987, 0.0135], ["N", 0.1667, 0.1665, 0.0128], ["N", 0.3355, 0.5006, 0.0126], ["N", 0.4985, 0.8332, 0.0126], ["N", 0.4986, 0.3323, 0.0123], ["N", 0.6636, 0.6621, 0.0125], ["N", 0.8316, 0.9997, 0.0138], ["N", 0.6649, 0.1649, 0.0122], ["N", 0.8312, 0.4964, 0.0143], ["N", 0.999, 0.8352, 0.0132], ["N", 0.0002, 0.332, 0.014], ["Ga", 0.1664, 0.6667, 0.0532], ["Ga", 0.3337, 0.0001, 0.0532], ["Ga", 0.1667, 0.1664, 0.0531], ["Ga", 0.3342, 0.5003, 0.0529], ["Ga", 0.4997, 0.8339, 0.053], ["Ga", 0.4999, 0.3335, 0.0528], ["Ga", 0.6656, 0.6655, 0.0531], ["Ga", 0.8335, 0.0004, 0.0534], ["Ga", 0.6662, 0.1663, 0.0528], ["Ga", 0.8329, 0.499, 0.0538], ["Ga", 0.0003, 0.8343, 0.0533], ["Ga", 0.9999, 0.3329, 0.0537], ["N", 0.0, 0.5, 0.0665], ["N", 0.1667, 0.8333, 0.0665], ["N", 0.0, 0.0, 0.0665], ["N", 0.1667, 0.3333, 0.0665], ["N", 0.3333, 0.6667, 0.0665], ["N", 0.3333, 0.1667, 0.0665], ["N", 0.5, 0.5, 0.0665], ["N", 0.6667, 0.8333, 0.0665], ["N", 0.5, 0.0, 0.0665], ["N", 0.6667, 0.3333, 0.0665], ["N", 0.8333, 0.6667, 0.0665], ["N", 0.8333, 0.1667, 0.0665], ["Ga", 0.0, 0.5, 0.1067], ["Ga", 0.1667, 0.8333, 0.1067], ["Ga", 0.0, 0.0, 0.1067], ["Ga", 0.1667, 0.3333, 0.1067], ["Ga", 0.3333, 0.6667, 0.1067], ["Ga", 0.3333, 0.1667, 0.1067], ["Ga", 0.5, 0.5, 0.1067], ["Ga", 0.6667, 0.8333, 0.1067], ["Ga", 0.5, 0.0, 0.1067], ["Ga", 0.6667, 0.3333, 0.1067], ["Ga", 0.8333, 0.6667, 0.1067], ["Ga", 0.8333, 0.1667, 0.1067], ["N", 0.1667, 0.6667, 0.1199], ["N", 0.3333, 1.0, 0.1199], ["N", 0.1667, 0.1667, 0.1199], ["N", 0.3333, 0.5, 0.1199], ["N", 0.5, 0.8333, 0.1199], ["N", 0.5, 0.3333, 0.1199], ["N", 0.6667, 0.6667, 0.1199], ["N", 0.8333, 1.0, 0.1199], ["N", 0.6667, 0.1667, 0.1199], ["N", 0.8333, 0.5, 0.1199], ["N", 0.0, 0.8333, 0.1199], ["N", 1.0, 0.3333, 0.1199], ["Ga", 0.1667, 0.6667, 0.1601], ["Ga", 0.3333, 1.0, 0.1601], ["Ga", 0.1667, 0.1667, 0.1601], ["Ga", 0.3333, 0.5, 0.1601], ["Ga", 0.5, 0.8333, 0.1601], ["Ga", 0.5, 0.3333, 0.1601], ["Ga", 0.6667, 0.6667, 0.1601], ["Ga", 0.8333, 1.0, 0.1601], ["Ga", 0.6667, 0.1667, 0.1601], ["Ga", 0.8333, 0.5, 0.1601], ["Ga", 0.0, 0.8333, 0.1601], ["Ga", 1.0, 0.3333, 0.1601], ["N", 0.0, 0.5, 0.1733], ["N", 0.1667, 0.8333, 0.1733], ["N", 0.0, 0.0, 0.1733], ["N", 0.1667, 0.3333, 0.1733], ["N", 0.3333, 0.6667, 0.1733], ["N", 0.3333, 0.1667, 0.1733], ["N", 0.5, 0.5, 0.1733], ["N", 0.6667, 0.8333, 0.1733], ["N", 0.5, 0.0, 0.1733], ["N", 0.6667, 0.3333, 0.1733], ["N", 0.8333, 0.6667, 0.1733], ["N", 0.8333, 0.1667, 0.1733], ["Ga", 0.0, 0.5, 0.2135], ["Ga", 0.1667, 0.8333, 0.2135], ["Ga", 0.0, 0.0, 0.2135], ["Ga", 0.1667, 0.3333, 0.2135], ["Ga", 0.3333, 0.6667, 0.2135], ["Ga", 0.3333, 0.1667, 0.2135], ["Ga", 0.5, 0.5, 0.2135], ["Ga", 0.6667, 0.8333, 0.2135], ["Ga", 0.5, 0.0, 0.2135], ["Ga", 0.6667, 0.3333, 0.2135], ["Ga", 0.8333, 0.6667, 0.2135], ["Ga", 0.8333, 0.1667, 0.2135], ["N", 0.1667, 0.6667, 0.2266], ["N", 0.3333, 1.0, 0.2266], ["N", 0.1667, 0.1667, 0.2266], ["N", 0.3333, 0.5, 0.2266], ["N", 0.5, 0.8333, 0.2266], ["N", 0.5, 0.3333, 0.2266], ["N", 0.6667, 0.6667, 0.2266], ["N", 0.8333, 1.0, 0.2266], ["N", 0.6667, 0.1667, 0.2266], ["N", 0.8333, 0.5, 0.2266], ["N", 0.0, 0.8333, 0.2266], ["N", 1.0, 0.3333, 0.2266], ["H", 0.3333, 1.0, 0.2476], ["H", 0.1667, 0.1667, 0.2476], ["H", 0.3333, 0.5, 0.2476], ["H", 0.5, 0.8333, 0.2476], ["H", 0.6667, 0.6667, 0.2476], ["H", 0.6667, 0.1667, 0.2476], ["H", 0.8333, 0.5, 0.2476], ["H", 0.0, 0.8333, 0.2476], ["H", 1.0, 0.3333, 0.2476], ["O", 0.955, 0.6182, 0.9128], ["Nb", 0.5541, 0.0057, 0.8506], ["O", 0.4784, 0.4681, 0.6141], ["O", 0.9829, 0.1964, 0.9133], ["O", 0.1801, 0.4934, 0.8021], ["O", 0.7938, 0.0659, 0.855], ["O", 0.9735, 0.4692, 0.9632], ["O", 0.9532, 0.6756, 0.7915], ["O", 0.746, 0.7551, 0.6701], ["O", 0.6212, 0.5879, 0.8727], ["O", 0.4401, 0.5728, 0.8281], ["Nb", 0.0003, 0.147, 0.7602], ["O", 0.3562, 0.6388, 0.7292], ["O", 0.3113, 0.8278, 0.9142], ["O", 0.128, 0.2923, 0.6138], ["Nb", 0.8246, 0.9502, 0.699], ["O", 0.0269, 0.0118, 0.6154], ["O", 0.1134, 0.107, 0.8717], ["O", 0.8835, 0.6589, 0.7075], ["Nb", 0.8658, 0.2238, 0.8224], ["O", 0.8552, 0.1765, 0.9623], ["O", 0.3145, 0.6566, 0.6128], ["O", 0.5667, 0.5278, 0.7128], ["Nb", 0.8307, 0.4972, 0.9436], ["O", 0.7176, 0.6873, 0.7633], ["O", 0.2135, 0.7036, 0.7713], ["Hf", 0.0405, 0.6996, 0.681], ["Nb", 0.9663, 0.3074, 0.6951], ["O", 0.3895, 0.3369, 0.8998], ["O", 0.4862, 0.4752, 0.959], ["Nb", 0.833, 0.3832, 0.6338], ["O", 0.0108, 0.2712, 0.7323], ["Nb", 0.9856, 0.5052, 0.8833], ["Nb", 0.857, 0.7793, 0.7882], ["O", 0.9277, 0.0215, 0.6614], ["Nb", 0.3201, 0.9924, 0.9439], ["O", 0.4753, 0.999, 0.9607], ["O", 0.2784, 0.0233, 0.9058], ["O", 0.4629, 0.6237, 0.9129], ["Nb", 0.3017, 0.4273, 0.8007], ["O", 0.3222, 0.6627, 0.9626], ["Nb", 0.2236, 0.8677, 0.8817], ["O", 0.8423, 0.8118, 0.9193], ["Nb", 0.9548, 0.0052, 0.8492], ["O", 0.9892, 0.5051, 0.6142], ["O", 0.1603, 0.6641, 0.8742], ["Nb", 0.5993, 0.6975, 0.8463], ["O", 0.6558, 0.123, 0.8213], ["O", 0.7263, 0.9939, 0.9144], ["O", 0.7328, 0.8549, 0.6154], ["Hf", 0.5423, 0.6404, 0.7387], ["O", 0.3181, 0.3067, 0.8302], ["O", 0.0608, 0.5068, 0.7019], ["O", 0.0093, 0.1824, 0.8284], ["O", 0.1696, 0.2543, 0.7772], ["Nb", 0.8685, 0.8371, 0.6371], ["Hf", 0.717, 0.5707, 0.6852], ["O", 0.9187, 0.3299, 0.8628], ["O", 0.717, 0.7471, 0.8156], ["Nb", 0.468, 0.3228, 0.634], ["O", 0.6951, 0.5233, 0.9171], ["O", 0.0868, 0.2909, 0.672], ["O", 0.8399, 0.3063, 0.6692], ["O", 0.1779, 0.7735, 0.7168], ["O", 0.4245, 0.5121, 0.7729], ["O", 0.3981, 0.1686, 0.6105], ["Nb", 0.5106, 0.4899, 0.9215], ["O", 0.2389, 0.7576, 0.6645], ["O", 0.9994, 0.4902, 0.7545], ["O", 0.8749, 0.1643, 0.784], ["Nb", 0.8207, 0.939, 0.9396], ["O", 0.8056, 0.8379, 0.8653], ["O", 0.871, 0.5509, 0.8643], ["O", 0.0184, 0.8368, 0.66], ["O", 0.2089, 0.4111, 0.8705], ["Hf", 0.3046, 0.6523, 0.9244], ["O", 0.9672, 0.0215, 0.7235], ["O", 0.1572, 0.3425, 0.9629], ["O", 0.6781, 0.8317, 0.9635], ["Hf", 0.805, 0.1679, 0.8926], ["O", 0.8043, 0.1043, 0.7], ["Nb", 0.0101, 0.3199, 0.9419], ["O", 0.8511, 0.3483, 0.9142], ["O", 0.9162, 0.4043, 0.8113], ["O", 0.1754, 0.8243, 0.6112], ["O", 0.2795, 0.2247, 0.6518], ["O", 0.9873, 0.9176, 0.8223], ["Nb", 0.0989, 0.1738, 0.6423], ["O", 0.8684, 0.545, 0.66], ["O", 0.12, 0.4895, 0.9171], ["O", 0.5379, 0.8286, 0.8551], ["Nb", 0.1869, 0.6345, 0.7331], ["O", 0.8528, 0.6416, 0.965], ["O", 0.3583, 0.9484, 0.8523], ["Nb", 0.2663, 0.2936, 0.8674], ["O", 0.9802, 0.0106, 0.9624], ["O", 0.6684, 0.3634, 0.6147], ["Hf", 0.8353, 0.6887, 0.8878], ["O", 0.6795, 0.3496, 0.9616], ["O", 0.3281, 0.1437, 0.962], ["Nb", 0.0456, 0.5653, 0.7879], ["O", 0.4756, 0.9595, 0.6164], ["O", 0.5819, 0.3829, 0.6647], ["O", 0.1733, 0.85, 0.9625], ["O", 0.8538, 0.6975, 0.6138], ["O", 0.0458, 0.833, 0.8752], ["O", 0.8228, 0.2278, 0.6147], ["Nb", 0.309, 0.8045, 0.6294], ["O", 0.6683, 0.8247, 0.72], ["O", 0.6041, 0.1135, 0.8811], ["O", 0.9426, 0.9548, 0.7726]]}, "definitions": "The barrier for holes is the channel's valence edge less the insulator's, and that for electrons is the insulator's conduction edge less the channel's. By our own rule, the glass's valence edge passes over one filled level for every 20 anions, which in oxides usually puts it 0.2 to 0.7 eV under the highest, and with nitrogen can put it further. Its conduction edge passes over up to as many empty levels that are spread over fewer than ten atoms.", "run_times": ["r²SCAN and HSE06 on the channel's crystal (4 atoms): 11 s on 16 vCPUs (Intel Xeon).", "melt, quench and vibrations of the glass with PET-MAD, 6 runs (102 atoms): 2,470 to 2,648 s each on 4 vCPUs (AMD EPYC).", "r²SCAN relaxation of the glass in the DFT code, 6 runs (102 atoms): 309 to 752 s each on 16 vCPUs (AMD EPYC, Intel Xeon).", "levels of the glass in the DFT code, once with HSE06 and twice with dielectric-dependent PBE0, 6 runs (102 atoms): 361 to 757 s each on 16 vCPUs (AMD EPYC, Intel Xeon).", "melt and quench of the insulator on the channel with PET-MAD, 10 runs (279 atoms): 1,127 to 3,699 s each on 16 vCPUs (AMD EPYC).", "r²SCAN relaxation of the stack in the DFT code, 10 runs (369 atoms): 445 to 781 s each on 16 vCPUs (AMD EPYC, Intel Xeon)."]}